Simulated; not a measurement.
{"step": "MoO(NH)Cl4* → MoOCl4* + NH*", "face": "β-Mo₂N(001)", "about": "Part of a network of reactions for the thermal atomic layer deposition of Mo2N on itself. The slab was cut from the crystal at rev-vdW-DF2's lattice (a = 4.244, c = 7.987 Å), and is 10.3 Å thick, with its lowest 67% of atoms held and Mo and N outermost. In rev-vdW-DF2 it had the lowest surface energy of 12 endings with the film's own formula, of 8 low-index faces that aren't polar, each in its smallest cell. In rev-vdW-DF2's tests of this slab with Cl, CO and an adatom, a finer k-mesh than the energies' moved an energy of adsorption by up to 0.03 eV (1.3%), a wider cell (where the site was the same) by 0.01 eV (0.4%), and more held layers by 0.01 eV (0.6%), where the percentages are of those energies' mean size. In rev-vdW-DF2 3.5% of the bulk crystal's phonon modes are imaginary, down to 125i cm⁻¹, so it may distort, though this slab didn't. By that functional's static energies this ending would take up more N wherever the film is stable, so a lone fragment here binds to a face that would probably be partly covered. Vibrations are taken on a rigid slab, so by the reduced mass the stretch of a bond to one of its N, other than H's, can be a quarter or more too low. The film is taken to be this form of the crystal, though it may grow in another, or be amorphous.", "method": "Plane-wave PAW DFT in our DFT code. rev-vdW-DF2 made the structures and vibrations, from starts that learned potentials proposed, and r²SCAN+rVV10, optB88-vdW and RPBE are single points on those structures. optB88-vdW is close kin to rev-vdW-DF2, so their agreement shows little, and RPBE has no dispersion, so it binds large fragments too weakly. A star marks what is adsorbed. Each fragment is alone in its cell on a clean face, where a film that grows is crowded and rough. Energies are electronic, with no zero-point energy unless they say so. The slab is Mo72N36, with its lowest 72 atoms held, in a cell of 1.08 nm² by 27.5 Å, with a dipole correction. Its k-mesh is 2×2 shifted for structures and 3×3 shifted for energies, which are extrapolated from a Gaussian smearing of 0.2 eV. Each energy had a search for lower electronic states. rev-vdW-DF2's also tested for a magnet, and the other methods have spin only where it found one. Wavenumbers are with the slab held still, so by the reduced mass the stretch of a bond to one of its atoms is too low, by up to about half where that atom is much the lighter. Reactants and products are each at their lowest found, and apart, from runs that aren't among those timed here. For a metal complex that any cycle doses, a whole silane, H2, O2, O3 and N2O, that is only among the forms in which it lands from the gas. Atoms count as bonded within 1.22 times the sum of their covalent radii plus 0.1 Å, and hollows of different stacking aren't told apart.", "search": "The learned potential PET-MAD began 18 scans and 40 guesses with the bonds half made, and refined the lowest, which it also tried at 24 other places. Another learned potential climbed from 32 copies of the lowest tops. DFT tried 1 of the lowest paths, and a lower one may exist. Moves between sites and conformers are taken to be faster than the step. One calculator jumped between all these structures, which is the likely cause of any warning on its trajectory's energy.", "known_errors": ["Against 15 barriers of small molecules on Ru, Rh, Ir and NiAl, derived from measurements (three are those of functionals that match molecular beams, one of them RPBE), the mean absolute error was 0.41 eV (46% of the mean size) in rev-vdW-DF2, 0.50 (55%) in r²SCAN+rVV10, 0.35 (39%) in optB88-vdW and 0.16 (18%) in RPBE. On average rev-vdW-DF2 put the 7 from the gas 0.56 eV (77%) too low, the 5 splittings on the surface 0.29 eV (31%) too low and the 3 recombinations 0.28 eV (22%) too high. In rev-vdW-DF2, 29 differences between them of over 0.2 eV (0.87 on average) were 58% off, and 86% had the right sign. So rev-vdW-DF2 missed our pass mark (0.2 eV and 25%, with differences under 50% off and 85% right in sign). RPBE met it. Trends between faces are barely tested. No measured case had a halogen, a precursor or a large ligand, or was on Mo or a silicide.", "In all 26 whole reactions that were checked against tabulated enthalpies (of metal halides, carbonyls and RuO₄), all four methods put the way from the gaseous precursor to the film too far uphill, by a mean 1.6 to 1.9 eV a molecule (47% to 57% of the mean size). Their spread doesn't show this error, and how it's shared among the steps is unknown.", "A random 162 steps were searched again on PET-MAD alone, about three times as hard and from another seed. In rev-vdW-DF2 its top was over 0.1 eV lower (about 14% of a typical barrier) in 24, and that much higher in 11. Only 10 of the lower ones were converged saddles that lead to the products, and those were at most 0.5 eV lower.", "As a test of the program alone, VASP made r²SCAN+rVV10 single points on the same structures for 1099 steps of smaller fragments without spin. Its barriers differed from our DFT code's by a mean 0.004 eV (0.6% of their mean size), and by at most 0.03."], "outcome": "The top is a saddle that was converged on DFT's forces, with a negative curvature along its mode. DFT relaxations from its two sides gave the structures before and after it. Those could stop at 0.05 eV/Å, so either may be a shelf and no true minimum.", "top_above_the_reactants_eV": {"rev-vdW-DF2": 0.49, "r²SCAN+rVV10": 0.46, "optB88-vdW": 0.44, "RPBE": 0.58, "range": "0.14 eV, 28% of their mean size (0.05 eV without RPBE)"}, "reaction_energy_eV": {"rev-vdW-DF2": -2.27, "r²SCAN+rVV10": -2.16, "optB88-vdW": -2.17, "RPBE": -2.58, "range": "0.42 eV, 18% of their mean size (0.11 eV without RPBE)", "signs": "agree"}, "rates": {"about": "By transition-state theory, at kT/h over the highest in free energy of the top and the two sides, with no tunnelling, diffusion or count of equivalent paths. Where two fragments meet, a constant is per site, and is to be multiplied by both coverages. The adsorbate's atoms vibrate harmonically on a rigid slab, with imaginary modes and those under 50 cm⁻¹ raised to that, which understates the entropy of what is loosely bound.", "°C": [200, 300, 400], "forward": {"rev-vdW-DF2_zero_point_change_to_the_top_eV": -0.03, "rev-vdW-DF2_prefactor_over_the_top_at_300_°C_per_s": "2.8e+12", "log10_rate_constant_per_s": {"rev-vdW-DF2": [7.5, 8.4, 9.0], "r²SCAN+rVV10": [7.8, 8.6, 9.2], "optB88-vdW": [8.0, 8.8, 9.3], "RPBE": [6.5, 7.5, 8.3], "range": [1.5, 1.3, 1.0], "range_without_RPBE": [0.5, 0.4, 0.3]}}, "backward": {"rev-vdW-DF2_zero_point_change_to_the_top_eV": -0.01, "rev-vdW-DF2_prefactor_over_the_top_at_300_°C_per_s": "2.6e+12", "log10_rate_constant_per_s": {"rev-vdW-DF2": [-16.9, -11.7, -8.1], "r²SCAN+rVV10": [-15.4, -10.6, -7.1], "optB88-vdW": [-15.3, -10.5, -7.1], "RPBE": [-21.2, -15.3, -11.2], "range": [5.9, 4.8, 4.1], "range_without_RPBE": [1.6, 1.2, 1.0]}}}, "in_rev-vdW-DF2": {"apart": {"MoO(NH)Cl4*": "Mo to 3 Mo; Cl to 1 Mo (×3); N to 1 Mo; O to 4 Mo", "MoOCl4*": "Mo to 4 Mo; Cl to 1 Mo (×3); O to 1 Mo", "NH*": "N to 4 Mo"}, "along_the_path": {"before": {"eV_against_the_top_on_the_structures_mesh": -0.13, "parting_Mo1–N6_Å": 2.21, "bonded": "Mo to 2 Mo; Cl to 1 Mo (×3); N to 2 Mo; O to 4 Mo"}, "top": {"eV_against_the_top_on_the_structures_mesh": 0.0, "parting_Mo1–N6_Å": 2.77, "bonded": "Mo to 2 Mo; Cl to 1 Mo (×3); N to 2 Mo; O to 4 Mo"}, "after": {"eV_against_the_top_on_the_structures_mesh": -0.77, "parting_Mo1–N6_Å": 3.57, "bonded": "Mo to 2 Mo; Cl to 1 Mo (×3); N to 4 Mo; O to 4 Mo"}}, "at_the_top": {"bonds_to_the_slab_Å": {"Mo1–Mo(s)": [2.49, 2.97], "Cl2–Mo(s)": [2.5], "Cl4–Mo(s)": [2.45], "Cl5–Mo(s)": [2.44], "N6–Mo(s)": [2.04, 2.05], "O8–Mo(s)": [2.06, 2.15, 2.17, 2.22]}, "own_bonds_Å": {"Mo1–Cl2": 2.48, "Mo1–Cl3": 2.32, "Mo1–Cl4": 2.57, "Mo1–Cl5": 2.44, "N6–H7": 1.03, "Mo1–O8": 2.21}, "bader_charge_e": -2.73, "bader_charges_e": {"Mo1": 1.32, "Cl2": -0.53, "Cl3": -0.51, "Cl4": -0.54, "Cl5": -0.53, "N6": -1.17, "H7": 0.37, "O8": -1.15}, "work_function_eV": {"clean": 4.15, "with_it": 5.21}, "d_band_centre_of_the_bonded_atoms_when_clean_eV": -0.33, "largest_move_of_a_slab_atom_Å": 0.55, "wavenumbers_cm-1": "19i 66 79 101 125 143 156 177 188 195 224 237 254 265 287 323 365 388 444 532 551 560 833 3360", "structure_Å": "Mo1 0.00 0.00 1.88; Cl2 -1.84 -1.62 2.24; Cl3 0.66 0.61 4.02; Cl4 -1.96 1.63 2.27; Cl5 1.56 -1.86 2.11; N6 2.21 1.56 1.27; H7 2.15 2.21 2.06; O8 -1.06 0.09 -0.06; Mo(s) 0.80 1.19 -0.15; Mo(s) 0.83 -1.92 -0.23; Mo(s) -2.11 -1.85 -0.23; Mo(s) -2.60 1.47 -0.09; Mo(s) 3.63 1.27 -0.18; Mo(s) -0.70 -0.46 -2.13"}}, "run_times": ["a search for a fragment's poses with the learned potential PET-MAD (116 atoms): 1,591 s on 16 vCPUs (Intel Xeon).", "a search for a step's saddles with the learned potential PET-MAD (116 atoms): 1,694 s on 16 vCPUs (Intel Xeon).", "rev-vdW-DF2 search for a saddle and its ends in our DFT code, with the learned potential PET-MAD choosing the steps (116 atoms): 619 s on 16 vCPUs (AMD EPYC).", "rev-vdW-DF2 relaxation of a slab in our DFT code (108 atoms): 56 s on 16 vCPUs (AMD EPYC).", "rev-vdW-DF2 single point on a slab in our DFT code, with a search for lower electronic states, 3 runs (108 to 116 atoms): 31 to 1,487 s each on 16 vCPUs (AMD EPYC, Intel Xeon).", "r²SCAN+rVV10 single point on a slab in our DFT code, with a search for lower electronic states, 2 runs (108 to 116 atoms): 227 to 257 s each on 16 vCPUs (AMD EPYC).", "optB88-vdW single point on a slab in our DFT code, with a search for lower electronic states, 2 runs (108 to 116 atoms): 95 to 239 s each on 16 vCPUs (Intel Xeon).", "RPBE single point on a slab in our DFT code, with a search for lower electronic states, 2 runs (108 to 116 atoms): 122 to 275 s each on 16 vCPUs (Intel Xeon).", "searches for saddles and their ends with a learned potential, and not DFT (116 atoms): 43 s on one shared H100.", "rev-vdW-DF2 force constants of an adsorbate by finite differences in our DFT code, 2 runs (116 atoms): 576 to 585 s each on 16 vCPUs (AMD EPYC)."]}